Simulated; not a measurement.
{"material": "amorphous Ti₅₅Hf₄₅ oxide", "nominal_atomic_percent": {"Hf": 15.0, "O": 66.67, "Ti": 18.33}, "how_its_cells_were_made": "The learned potential PET-MAD-S 1.6 cooled 6 melts of about 100 atoms (starting temperature 3700 to 4200 K) at 82 to 93 K/ps, with its pressure corrected to DFT's, to 45% of their starting temperature, and then to 300 K in a few ps. VASP, in r²SCAN+rVV10 without spin, then relaxed each glass's atoms and volume at 0 K. Springs kept the hot anions from pairing. So fast a quench leaves more disorder than a real glass has, and the composition may really crystallise or unmix.", "cell": "Number 5 of 5. One cell's values scatter about the glass's.", "atoms_in_the_cell": {"Hf": 15, "O": 66, "Ti": 18}, "structure": {"method": "A learned potential's quench, last relaxed in r²SCAN+rVV10 by our DFT code.", "cubic_cell_side_angstrom": 10.547, "positions_angstrom": {"Hf": [[0.91, 1.83, 6.33], [0.98, 9.29, 7.76], [2.75, 4.18, 5.19], [4.78, 1.74, 5.13], [6.6, 7.98, 8.38], [4.99, 9.71, 2.96], [9.78, 6.61, 10.04], [10.05, 0.8, 2.59], [1.19, 4.35, 2.26], [1.96, 8.78, 1.07], [8.59, 4.06, 2.06], [8.29, 9.39, 5.01], [2.04, 10.14, 4.38], [9.54, 7.24, 2.75], [5.8, 4.52, 7.52]], "O": [[9.55, 2.65, 6.12], [9.09, 7.4, 4.71], [7.67, 0.71, 5.35], [4.89, 4.95, 9.39], [4.03, 7.26, 5.31], [2.55, 5.92, 8.6], [4.55, 3.65, 4.24], [8.14, 3.91, 4.16], [5.17, 1.01, 6.99], [9.76, 2.5, 9.66], [6.26, 3.06, 5.85], [1.41, 9.83, 9.67], [6.58, 10.31, 1.65], [6.43, 7.27, 10.31], [8.2, 1.81, 2.42], [2.17, 4.88, 0.62], [6.4, 8.77, 4.32], [4.38, 10.49, 9.03], [9.93, 5.48, 6.41], [4.81, 5.24, 1.13], [4.67, 2.39, 0.84], [0.39, 0.8, 4.61], [5.46, 1.19, 3.31], [3.69, 10.41, 1.5], [6.6, 5.54, 5.75], [9.71, 9.15, 6.59], [6.91, 9.68, 9.46], [10.32, 2.9, 2.16], [9.18, 9.54, 3.22], [10.43, 4.97, 9.08], [1.34, 10.38, 2.43], [1.88, 1.84, 10.48], [9.97, 0.31, 0.67], [0.84, 3.54, 4.64], [8.71, 8.03, 0.91], [1.99, 6.04, 6.0], [4.03, 4.64, 6.67], [7.58, 4.21, 0.06], [8.39, 7.01, 8.48], [6.48, 3.68, 2.27], [7.79, 3.86, 7.76], [7.68, 1.3, 8.08], [5.62, 6.15, 3.66], [0.27, 7.32, 7.95], [10.14, 5.31, 3.46], [1.0, 7.52, 2.64], [2.88, 8.39, 7.63], [9.95, 5.42, 1.13], [5.6, 2.83, 8.82], [2.43, 2.7, 2.55], [5.38, 8.95, 6.95], [1.4, 8.46, 5.14], [7.48, 7.96, 6.46], [7.8, 6.02, 2.32], [6.92, 1.75, 10.49], [2.85, 2.12, 5.44], [0.67, 7.66, 0.1], [0.21, 0.75, 7.95], [2.46, 5.41, 3.54], [1.49, 3.63, 7.12], [5.74, 8.12, 1.91], [5.32, 6.6, 7.59], [4.04, 10.34, 4.79], [3.38, 7.55, 0.4], [2.16, 0.02, 6.58], [3.18, 8.56, 3.16]], "Ti": [[9.78, 4.32, 5.02], [6.55, 1.64, 1.83], [9.3, 7.28, 6.74], [2.29, 7.21, 4.13], [7.09, 8.83, 0.59], [3.06, 1.62, 1.28], [5.88, 7.29, 5.38], [0.4, 1.0, 9.86], [4.02, 10.02, 7.3], [5.66, 3.78, 0.11], [5.91, 0.98, 8.87], [6.24, 4.42, 4.22], [8.12, 2.87, 9.31], [3.42, 6.68, 7.09], [0.93, 5.27, 7.74], [6.06, 6.36, 1.84], [7.83, 2.14, 6.45], [3.4, 5.85, 10.37]]}}, "density": {"method": "The volume that VASP's r²SCAN+rVV10 gave after the learned potential's quench.", "known_error": "It was 4% from the measured density (root mean square) in 45 oxide glasses and dense films.", "g_per_cm3": 6.5}, "thermal_conductivity": {"method": "Calculated by the harmonic theory of Allen and Feldman, in r²SCAN+rVV10 without spin, by our plane-wave PAW DFT code. That relaxed the cell's atoms again at its volume, to 0.003 eV/Å, and found its force constants by perturbation theory, at 500 eV and Γ. They were interpolated to 4×4×4 wavevectors, with the long-ranged forces of the Born charges. A mode's diffusivity sums its couplings to the others by the heat flux, and we gave that sum's delta function a Gaussian's standard deviation of 1.2 meV, which is four spacings of the lower half of the modes. The modes have Bose–Einstein statistics, and the structure is frozen at every temperature. Anharmonicity, the long free paths of sound waves, any electrons' heat and a film's interfaces are left out.", "known_error": "It usually reads low, and it failed its check on films. For about 55 bulk oxide glasses at room temperature, it gave a median 0.8 of the measured value, and 0.65 to 1.1 for eight in ten. About a quarter of those were measured as diffusivities, which we multiplied by our own heat capacities. For 19 oxide and nitride films the median was 0.8 too, but that range was 0.5 to 1.6, and it predicted the changes between one laboratory's films no better than assuming none. In–Zn and In–Ga–Zn oxides read 0.45 to 0.75, and no oxide of Hf or Zr could be checked. Other temperatures are nearly unchecked, and the cold values can be much lower still, as Si₃N₄'s was at 100 K.", "at_300_k_w_per_m_k": 0.911, "along_x_y_and_z_at_300_k_w_per_m_k": [0.899, 0.908, 0.926], "by_temperature_w_per_m_k": {"100 K": 0.407, "150 K": 0.589, "200 K": 0.729, "250 K": 0.834, "300 K": 0.911, "400 K": 1.01, "500 K": 1.07, "600 K": 1.1}}, "dielectric_response": {"method": "Perturbation theory in r²SCAN+rVV10 by our DFT code, on a shifted 2×2×2 mesh, with the ions' part from the harmonic modes at Γ. One soft mode can dominate that part in a cell.", "known_error": "These weren't themselves checked against measurements. In 356 oxide cells both constants were a median 2% above those of a method in VASP, whose static constant erred by about 25% against measured oxides. That one was 1.6 to 1.8 times too high for five of nine films with much La or Zr, and only 0.4 to 0.6 of the four highest measured constants, those of Nb₂O₅, SrTa₂O₆, LaLuO₃ and a bismuth borate.", "electronic_dielectric_constant": 4.92, "static_dielectric_constant": 23.4, "mean_born_charges_e": {"Hf": 5.24, "O": -2.53, "Ti": 4.92}}, "notes_on_the_results": {"remarks": ["One melt gave no relaxation. The relaxation stalled."]}, "run_times": ["r²SCAN+rVV10 relaxation, perturbation theory with a field and Allen–Feldman sums in our DFT code (99 atoms): 641 s on 16 vCPUs (AMD EPYC)."]}